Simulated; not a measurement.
{"formula": "Ga2UBr8", "space_group": "C2/m", "property": "band gap", "method": {"name": "HSE06, without phonons or spin–orbit coupling", "program": "dft", "known_error": "We have no test on such magnets, and in our tests on four magnetic dioxides of actinides HSE06 missed the measured gap by 0.3 eV on average."}, "notes": ["Spin–orbit coupling, which is left out, splits a partly filled f shell, and may change this gap markedly.", "Coordinates of k are in the reciprocal axes of the conventional cell.", "The remaining notes are on the crystal's structure and ground state.", "A partly filled 5f shell has several states in r²SCAN, and a calculation can end in one that is up to 0.1 eV per atom above the lowest, with another gap and another ranking of the magnetic orders.", "The ground state's moments on uranium are the spins alone, without the orbital moments that spin–orbit coupling brings. The real moments on uranium, and their order, may be quite different, or they may vanish.", "r²SCAN puts the filled 5f levels of uranium too high and the empty ones too low, so the real gap may be much wider than r²SCAN's, as it was by 1.5 to 2 eV in our tests of three dioxides.", "r²SCAN+rVV10 can choose the wrong magnetic order, or give one to a crystal that really has none."], "caution": "Some of these results are doubtful; see the notes after them.", "structure": {"cell": {"a": 12.72, "b": 8.252, "c": 9.121, "beta": 129.01}, "sites": [["Ga", "4i", 0.0899, 0, 0.6668], ["U", "2a", 0, 0, 0], ["Br", "4i", 0.2621, 0, 0.3014], ["Br", "4i", 0.3121, 0, 0.7864], ["Br", "8j", 0.0552, 0.2234, 0.8113]], "relaxed_in": "r²SCAN+rVV10", "starting_structure": "a calculated one from the Alexandria database"}, "values": {"band_gap_eV": 2.51, "gap_type": "direct", "valence_top_at": "zone-boundary point k = (0, 0, 0.5)", "conduction_bottom_at": "zone-boundary point k = (0, 0, 0.5)", "least_direct_gap_eV": 2.51, "band_gap_with_spin_orbit_eV": null}, "ground_state": {"method": "r²SCAN+rVV10", "program": "dft", "energy_above_hull_meV_per_atom": 44, "band_gap_eV": 1.16, "band_gap_with_spin_orbit_eV": 0.96, "magnetic_order": "ferromagnetic", "kind_of_order_is_decided_in_this_method": false}, "notes_on_the_results": {"notes": ["Both edges belong to the majority spin.", "HSE06's state is the lower of two that were found with the d or f orbitals filled differently, by 7 meV per atom.", "HSE06 with spin–orbit coupling isn't set up here for magnets. The change that the coupling makes in r²SCAN+rVV10 would leave a gap of 2.31 eV, but what it does to this partly filled shell there needn't hold in HSE06.", "The remaining notes are on the crystal's structure and ground state.", "The crystal's relaxation moved far from the starting structure.", "The magnetic order is undecided, since the lowest states are too close to rank with confidence. The spins lie 7.6 Å or more apart and hardly couple, so they would be paramagnetic at all but the lowest temperatures."]}, "run_times": {"this_property": ["HSE06 single point with band energies, 2 runs (11 atoms, 3×3×3 k-mesh, bands at 5 k-points, spin-polarised): 2.5 to 18 min each on 16 vCPUs.", "PBEsol+U single point, 2 runs (11 atoms, 9 k-points, spin-polarised): 10 to 22 s each on 4 vCPUs (Intel Xeon).", "PBEsol+U search for the lowest filling of the orbitals (11 atoms, 9 k-points, spin-polarised, light settings): 91 s on 4 vCPUs (Intel Xeon).", "Together these used 5.5 vCPU-hours."]}}